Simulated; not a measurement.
{"formula": "BaLa2ZnO5", "space_group": "I4/mcm", "property": "the electronic and static permittivities, Born charges and optical vibrations at Γ", "method": {"name": "the dielectric response, starting from the crystal as relaxed in HSE06", "program": "our DFT code", "run_in": "HSE06", "as_run": ["Our DFT code calculated the response to a field and the vibrations at Γ by perturbation theory in HSE06, for the relaxed crystal. The force constants come from a coarser k-mesh than usual, and are corrected by the change that r²SCAN shows between the two."], "by_quantity": ["birefringence: HSE06, of the electrons alone, at long wavelengths; in size", "refractive index: HSE06, of the electrons alone, at long wavelengths"], "in_general": "Perturbation theory gives the electronic permittivity and, except in most magnets, the Born charges. Where it can't take the ground state's functional, another stands in. Harmonic vibrations give the ions' part. Against measurements, r²SCAN's electronic permittivity was typically 5% off (HSE06's 2%), at worst 31% high or 66% low, and the top frequency 3%. Across 120 crystals, r²SCAN's static permittivity was typically 4% off below 20, and 21% above. Our DFT code gives the electrons' response and force constants. A repeat uses VASP. Our own scripts take slopes where runs give only forces or Berry phases, impose symmetry and sum rules, find the modes, and apply Gonze and Lee's formulas."}, "notes": ["Our DFT code calculated the response to a field and the vibrations at Γ by perturbation theory in HSE06, for the relaxed crystal. The force constants come from a coarser k-mesh than usual, and are corrected by the change that r²SCAN shows between the two."], "values": {"electronic_permittivity": 4.16, "static_permittivity": 33.7, "refractive_index": 2.04, "birefringence": 0.021, "lowest_optical_vibration_at_Γ_in_cm⁻¹": 62, "highest_vibration_at_Γ_without_the_longitudinal_shift_in_cm⁻¹": 630, "highest_vibration_at_Γ_with_the_longitudinal_shift_in_cm⁻¹": 636}, "structure": {"cell": {"a": 6.892, "c": 11.591}, "sites": [["Ba", "4a", 0, 0, 0.25], ["La", "8h", 0.1752, 0.6752, 0], ["Zn", "4b", 0, 0.5, 0.25], ["O", "4c", 0, 0, 0], ["O", "16l", 0.1451, 0.6451, 0.3668]], "relaxed_in": "HSE06", "starting_structure": "a measured one from the Crystallography Open Database"}, "notes_on_the_results": {"notes": ["Electronic permittivity ε∞, with the ions held: 4.19 in the plane of a and b and 4.10 along c, with a mean of 4.16. Well below the gap and above the vibrations, the mean gives a refractive index of 2.040, and the birefringence is 0.021, with the lower index for a field along c.", "Born charges in e, as means over directions: Ba +2.70 (principal values +2.53, +2.53 and +3.05), La +4.08 (principal values +3.57, +4.12 and +4.54), Zn +2.03 (principal values +1.74, +1.74 and +2.60), O1 −2.70 (principal values −3.04, −3.04 and −2.00), O2 −2.55 (principal values −3.15, −2.26 and −2.23).", "Static permittivity, with the ions free and the cell held: 36.6 in the plane of a and b and 28.1 along c, with a mean of 33.7. Of the 29.6 that the ions add to the mean, 11.2 comes from the vibration at 130 cm⁻¹ (kinetic energy 44% La, 30% O and 26% Zn), 4.55 from that at 160 cm⁻¹ (55% La and 44% O) and 4.17 from that at 96 cm⁻¹ (69% Ba and 17% O). The lowest vibration that adds 0.1 or more is at 90 cm⁻¹ (71% Ba and 24% La), and adds 1.59. The polar vibrations' mean frequency, weighted by what each adds and taken over inverse squares, is 133 cm⁻¹.", "Optical vibrations at Γ, without the longitudinal shift, run from 62 to 630 cm⁻¹, and number 51. The lowest one's kinetic energy is 77% Ba and 21% La, and the highest one's 100% O. With the field that a long polar wave brings, the highest frequency in any direction is 636 cm⁻¹, and that vibration's kinetic energy is 87% O."]}, "run_times": {"this_calculation": ["Our DFT code, HSE06 DFPT Γ-point phonons with their ground state (18 atoms, 16 k-points): 2.6 min on 16 vCPUs (AMD EPYC).", "Our DFT code, r²SCAN DFPT Γ-point phonons with their ground state, 2 runs (18 atoms): 21 s (16 k-points) and 27 s (32 k-points) on 16 vCPUs (AMD EPYC).", "Our DFT code, HSE06 single point (18 atoms, 16 k-points): 17 s on 16 vCPUs (AMD EPYC).", "Our DFT code, HSE06 DFPT permittivity and Born charges with their ground state (18 atoms, 16 k-points): 3.1 min on 16 vCPUs (Intel Xeon).", "Together these used 1.8 vCPU-hours."]}}